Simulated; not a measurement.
{"formula": "CoAu2InO6", "space_group": "C2/c", "property": "effective masses", "method": {"name": "r²SCAN+U without spin–orbit coupling or phonons, as the bare bands' conductivity masses, averaged over each edge's carriers at 300 K", "program": "The DFT code and BoltzTraP2 26.3.1", "known_error": "We have no test on the edges of a gap that may lie between d levels, whose masses depend strongly on the functional and the U."}, "notes": ["A carrier's mass is the harmonic mean over directions.", "The distance to the next band is the least at one k-point, among the states within 0.1 eV of the edge.", "Spin–orbit coupling on its heavy atoms can change the masses markedly.", "Coordinates of k are in the reciprocal axes of the conventional cell.", "The remaining notes are on the crystal's structure and ground state.", "In a compound of low-spin Fe, Co or Ni without moments, the gap in r²SCAN+U can be too wide as well as too narrow."], "caution": "Some of these results are doubtful; see the notes after them.", "values": {"electron_mass_mₑ": 2.2, "electron_masses_by_direction_mₑ": {"at 5° from a": 1.5, "at 5° from the normal to the ab plane": 2.5, "along b": 3.7}, "electron_density_of_states_mass_mₑ": 2.4, "effective_density_of_conduction_states_at_300_K_per_cm3": 9.2e+19, "conduction_bottom_at": "Γ", "distance_to_the_next_conduction_band_eV": 0.2, "hole_mass_mₑ": 2.3, "hole_masses_by_direction_mₑ": {"along b": 0.91, "at 12° from c": 6.5, "at 12° from the normal to the bc plane": 18}, "hole_density_of_states_mass_mₑ": 4.2, "effective_density_of_valence_states_at_300_K_per_cm3": 2.2e+20, "valence_top_at": "Γ", "distance_to_the_next_valence_band_eV": 0.0}, "structure": {"cell": {"a": 11.882, "b": 7.233, "c": 5.523, "beta": 105.43}, "sites": [["Co", "4e", 0, 0.1022, 0.25], ["Au", "8f", 0.2491, 0.356, 0.2608], ["In", "4e", 0, 0.6515, 0.25], ["O", "8f", 0.0794, 0.3004, 0.1425], ["O", "8f", 0.0806, 0.0883, 0.6147], ["O", "8f", 0.1788, 0.3938, 0.7317]], "relaxed_in": "r²SCAN+U (U = 2.3 eV on Co)", "starting_structure": "a calculated one from the Alexandria database"}, "ground_state": {"method": "r²SCAN+U", "program": "dft", "energy_above_hull_meV_per_atom": 80, "magnetic_order": "none"}, "notes_on_the_results": {"notes": ["With spin–orbit coupling the conduction bottom is at a point near k = (0, 0.28, 0), so the electrons' masses may differ from these.", "The gap of these bands, 1.28 eV, is well under HSE06's with spin–orbit coupling, 2.53, so their edges may be other states than the real ones, or have other shapes."]}, "run_times": {"this_property": ["r²SCAN+U single point with band energies, 5 runs (20 atoms, 175 k-points): from 15 s (bands at 76 k-points) to 41 s (bands at 320 k-points) on 16 vCPUs (Intel Xeon), summing to 2.6 min.", "BoltzTraP2, band interpolation and Boltzmann transport (20 atoms, 8 bands, 592 irreducible k-points): 7 s on 4 vCPUs (Intel Xeon).", "Together these used 42 vCPU-minutes."]}}